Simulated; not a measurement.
{"formula": "SmRh6Ge4", "space_group": "P-6m2", "property": "plasma frequency and Fermi velocity", "method": {"name": "r²SCAN", "program": "Our DFT code and BoltzTraP2 26.3.1", "known_error": "In our tests on 28 metals, its plasma frequencies missed the measured ones by 13% in the median and were mostly too high, most of all in the magnets Fe and FeSn, at 1.7 and 2.6 times the measured."}, "notes": ["BoltzTraP2 interpolated the bands from 273 irreducible k-points. The sums over the Fermi surface are at 300 K, without spin–orbit coupling. The plasma frequency is Drude's, unscreened. All electrons are taken to have one mean free path λ, which isn't calculated. Correlations that make electrons heavier are left out.", "The remaining notes are on the crystal's structure and ground state.", "Sm is calculated as trivalent, with its 4f electrons held in the core, so their moment and levels are left out. Its PAW file is pslibrary's, regenerated with an added f projector that was set by agreement with VASP."], "structure": {"cell": {"a": 7.154, "c": 3.841}, "sites": [["Sm", "1a", 0, 0, 0], ["Rh", "3j", 0.5332, 0.4668, 0], ["Rh", "3k", 0.1999, 0.8001, 0.5], ["Ge", "1c", "1/3", "2/3", 0], ["Ge", "3k", 0.8022, 0.1978, 0.5]], "relaxed_in": "r²SCAN", "starting_structure": "a calculated one from the Materials Project"}, "values": {"plasma_frequency_eV": 3.13, "rms_fermi_velocity_1e5_m_per_s": 4.1, "resistivity_times_mean_free_path_1e-16_ohm_m2": 22.7, "lowest_plasma_frequency_eV": 2.89, "highest_plasma_frequency_eV": 3.55, "resistivity_times_mean_free_path_along_best_axis_1e-16_ohm_m2": 18.5, "resistivity_times_mean_free_path_along_worst_axis_1e-16_ohm_m2": 25.5}, "ground_state": {"method": "r²SCAN", "program": "our DFT code", "energy_above_hull_meV_per_atom": 0, "magnetic_order_without_4f_moments": "none"}, "notes_on_the_results": {"notes": ["The plasma frequency is 2.89 eV in the ab plane and 3.55 along c, with a root mean square of 3.13. On their own k-mesh, these sums have 0.34 states per eV and atom at the Fermi level.", "The resistivity times λ is 25.5 × 10⁻¹⁶ Ω m² in the ab plane and 18.5 along c, with a harmonic mean of 22.7."]}, "run_times": {"this_property": ["Our DFT code, r²SCAN single point with band energies (11 atoms, 360 k-points, bands at 56 k-points): 32 s on 4 vCPUs (AMD EPYC).", "Our DFT code, r²SCAN single point with band energies, 4 runs (11 atoms, 360 k-points): from 22 s (bands at 108 k-points) to 28 s (bands at 320 k-points) on 16 vCPUs (AMD EPYC), summing to 99 s.", "BoltzTraP2, band interpolation and Boltzmann transport, 3 runs (11 atoms, 6 bands): from 4 s (56 irreducible k-points) to 5 s (273 irreducible k-points) on 4 vCPUs, summing to 13 s.", "Together these used 29 vCPU-minutes."]}}